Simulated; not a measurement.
{"formula": "Sr3CrN4", "space_group": "Pmn2_1", "property": "elastic stiffness", "method": {"name": "r²SCAN, from the stresses under strains of about 1% with the atoms relaxed, at 0 K", "program": "dft", "known_error": "In our tests of r²SCAN on semiconductors and insulators without moments, the bulk modulus was typically 6% from the measured one (167 crystals), and the shear modulus 4%, mostly too high (57)."}, "notes": ["The constants are the independent ones, in Voigt's notation, with x along a and y in the plane of a and b.", "The remaining notes are on the crystal's structure and ground state.", "The gap in r²SCAN is typically 20 to 30% too narrow, by our tests."], "caution": "The crystal's structure or ground state is in some doubt; see the notes after the results.", "values": {"bulk_modulus_GPa": null, "shear_modulus_GPa": null, "young_modulus_GPa": null, "poisson_ratio": null, "elastically_stable": false, "elastic_constants_GPa": {"C11": 100, "C12": 84.8, "C13": 59.0, "C22": 120, "C23": 60.7, "C33": 95.7, "C44": 37.5, "C55": 38.6, "C66": -37.2}, "density_g_per_cm3": 4.24}, "structure": {"cell": {"a": 7.723, "b": 6.824, "c": 5.509}, "sites": [["Sr", "2a", 0, 0.1289, 0], ["Sr", "4b", 0.24, 0.3272, 0.4994], ["Cr", "2a", 0, 0.8168, 0.4544], ["N", "2a", 0, 0.0703, 0.5221], ["N", "2a", 0, 0.8055, 0.145], ["N", "4b", 0.194, 0.6975, 0.5413]], "relaxed_in": "r²SCAN", "starting_structure": "a guess, made by putting other elements into a known structure and scaling its cell"}, "ground_state": {"method": "r²SCAN", "program": "dft", "energy_above_hull_meV_per_atom": 169, "magnetic_order": "none"}, "notes_on_the_results": {"notes": ["The crystal is mechanically unstable, and has no moduli: the strain ε₆ lowers its energy.", "The remaining notes are on the crystal's structure and ground state.", "The crystal lies 169 meV per atom above another structure of this formula, a measured one (COD 8100364) in space group Pbca."]}, "run_times": {"this_property": ["r²SCAN relaxation in a fixed cell for the elastic constants, 7 runs (16 atoms, 72 k-points): from 13 s to 44 s (both of those: 4 steps) on 16 vCPUs, summing to 2.8 min."]}}